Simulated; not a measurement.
{"formula": "Cu2In2Se3S", "space_group": "C2", "property": "point defect", "of": {"defect": "Sn on In's site"}, "method": {"name": "DD-RSH-CAM supercell at one k-point, with the atoms held where r²SCAN left them after a search in PBEsol, and corrected for its size", "program": "VASP 6.6.1, with our DFT code for the band gap and the permittivities, and pydefect 0.10.1 for the correction", "known_error": "Seventeen donors' levels were 0.19 eV from measured ones on average, but the six deeper than 0.1 eV were 0.4 off and the worst 1.7."}, "notes": ["Those differ slightly, which adds to the error of any difference between the runs, and can by itself fail a check.", "Only the nearest neighbours are listed, so longer bonds may be left out.", "The remaining notes are on the crystal's structure and ground state.", "r²SCAN puts Cu's and Ag's filled d levels too high, so such a compound's gap is typically 0.6 to 1.1 eV too narrow, and can close."], "caution": "Some of these results are doubtful; see the notes after them.", "values": {"host_band_gap_eV": 1.23, "stable_charges": [1, 0], "further_charges_may_be_stable": true, "transition_levels": [{"charges": "+1/0", "above_valence_band_eV": null, "below_conduction_band_eV": null}]}, "structure": {"cell": {"a": 12.878, "b": 5.727, "c": 5.736, "beta": 116.42}, "sites": [["Cu", "4c", 0.118, 0, 0.8516], ["In", "4c", 0.1237, 0.4808, 0.3776], ["Se", "2a", 0, 0.7674, 0], ["Se", "4c", 0.2502, 0.2362, 0.2175], ["S", "2b", 0, 0.215, 0.5]], "relaxed_in": "r²SCAN", "starting_structure": "a calculated one, made by putting other elements into a structure from the Materials Project or the Crystallography Open Database and relaxing it with the learned potential PET-OMat"}, "ground_state": {"method": "r²SCAN", "program": "our DFT code", "energy_above_hull_meV_per_atom": 2, "magnetic_order": "none"}, "notes_on_the_results": {"notes": ["Charges from +1 to −1 were calculated, in a supercell of 48 atoms whose images lie 10.7 Å apart. There, at one mean-value k-point, away from Γ, VASP relaxed eleven defect structures with PBEsol, and then, with r²SCAN, the best at each charge that the defect held. A relaxation stops, often at its first step in the second functional, once it is predicted to gain under 4 meV more in the first or 8 meV in the second, and that gain is counted. One that runs out of steps may have up to 50 meV left. The size correction (after Kumagai and Oba) uses a static permittivity of 12.3 to 13.2 by axis, from our DFT code's perturbation theory with r²SCAN. That functional gives this crystal a direct gap of only 0.15 eV, so the permittivity is a rough one, from a coarse k-mesh that avoids the points of high symmetry.", "VASP then ran DD-RSH-CAM on three of the defect's structures and on the perfect cell, with the atoms held. Those are the states that were stable in r²SCAN or might become so, and the hybrid hasn't tested any other charge. The valence-band top is the perfect cell's highest level, moved by r²SCAN's step from its k-point to the true top, and the gap of 1.2 eV is DD-RSH-CAM's by our DFT code. DD-RSH-CAM's share of exact exchange falls from 100% at short range to 8% at long range, which is the inverse of the crystal's electronic permittivity, and is half way between at 0.4 Å. In our tests DD-RSH-CAM gives Cu₂O its measured gap, but makes those of CuCl, CuBr and CuI 0.5 to 0.8 eV too wide.", "As the Fermi level rises through the gap, the defect's charge goes from +1 to 0. (+1/0) isn't settled: at a charge of 0, not every starting structure settled in the search for a distortion that traps its electron. It isn't known whether the defect can turn negative.", "Counting from the valence-band top, the study from r²SCAN's energies, in HSE06's gap of 0.9 eV, has (+1/0) not settled.", "At a charge of +1, it has 1 S at 2.49 Å and 3 Se at 2.60 Å, where In had 1 S at 2.52 Å and 3 Se at 2.61 Å.", "These further numbers aren't settled. By DD-RSH-CAM's own states, at +1, 0 and −1, (+1/0) lies 0.08 eV inside the conduction band."]}, "run_times": {"this_property": ["Our DFT code, r²SCAN DFPT permittivity and Born charges with their ground state (8 atoms, 200 k-points, 10×10×10 k-mesh for the density and further k-points of its own for the field's response): 3.8 min on 16 vCPUs (AMD EPYC).", "Our DFT code, RPA@r²SCAN dielectric matrix at one q-point with its ground state (8 atoms, 4 k-points, 790 empty bands, 150 eV screening cutoff): 15 s on 16 vCPUs (AMD EPYC).", "Our DFT code, DD-RSH-CAM single point (8 atoms, 75 k-points): 88 s on 16 vCPUs (AMD EPYC).", "Our DFT code, r²SCAN single point (8 atoms, 48 k-points): 13 s on 4 vCPUs (AMD EPYC).", "Our DFT code, HSE06 single point, 2 runs (8 atoms, 75 k-points): 71 s to 1.7 min each on 16 vCPUs (AMD EPYC).", "Our DFT code, HSE06 single point with band energies (8 atoms, 75 k-points, bands at 5 k-points): 98 s on 16 vCPUs (AMD EPYC).", "Our DFT code, r²SCAN single point with band energies (8 atoms, 5×5×5 k-mesh, bands at 4 k-points): 17 s on 4 vCPUs (AMD EPYC).", "Our DFT code, r²SCAN DFPT permittivity and Born charges with their ground state (8 atoms, 50 k-points): 2.9 min on 16 vCPUs (AMD EPYC).", "Our DFT code, r²SCAN DFPT Γ-point phonons with their ground state (8 atoms, 50 k-points): 15 min on 16 vCPUs (AMD EPYC).", "pydefect, finite-size charge corrections, 12 runs: 2 s each on 4 vCPUs, summing to 24 s.", "Its runs, timed or not, include those on the perfect crystal, and the semilocal search for the defect's structures."]}}